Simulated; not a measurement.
{"formula": "KY(TeO3)2", "space_group": "Pnma", "property": "the band gap as a Kohn–Sham gap plus an explicit derivative discontinuity", "method": {"name": "the GLLB-SC potential, starting from the crystal as relaxed in r²SCAN", "program": "GPAW 26.7.0", "run_in": "GLLB-SC", "in_general": "Kuisma and colleagues' potential (2010) models exact exchange, and jumps when an electron is added. It runs self-consistently on the ground state's structure, in any antiferromagnetic order, without spin–orbit coupling. Against measured gaps (Tran and Blaha's list, 2017), at measured cells, ours err by 0.35 eV without bias for 29 common s–p semiconductors. They average 0.8 eV too high for 19 wide-gap insulators, and 0.9 too low for four copper(I) compounds. GPAW gives the levels and the discontinuity, and our own scripts find the band edges. Any check in JDFTx uses pseudopotentials from an atomic solver of our own, since it can't read GPAW's files."}, "structure": {"cell": {"a": 13.617, "b": 6.013, "c": 8.601}, "sites": [["K", "4c", 0.1277, 0.25, 0.002], ["Y", "4c", 0.4086, 0.25, 0.7882], ["Te", "4c", 0.1975, 0.25, 0.5055], ["Te", "4c", 0.4205, 0.25, 0.2205], ["O", "4c", 0.3318, 0.25, 0.5534], ["O", "4c", 0.4791, 0.25, 0.0242], ["O", "8d", 0.0099, 0.5135, 0.8065], ["O", "8d", 0.2012, 0.0106, 0.368]], "relaxed_in": "r²SCAN", "starting_structure": "a measured one from the Crystallography Open Database"}, "values": {"band_gap_in_GLLB-SC_in_eV": 5.12, "excess_of_the_least_direct_gap_over_the_band_gap_in_GLLB-SC_in_eV": 0}, "notes_on_the_results": {"notes": ["Band gap in GLLB-SC, by GPAW, on the structure that r²SCAN gave: 5.12 eV, direct, at Γ.", "The Kohn–Sham levels lie 3.65 eV apart, and the derivative discontinuity raises the empty ones by 1.48 eV.", "Band gap in r²SCAN itself, by our DFT code in the ground state: 3.45 eV, direct, at Γ."]}, "run_times": {"this_calculation": ["GPAW, GLLB-SC ground state and band-edge search (40 atoms, 18 k-points): 44 min on 16 vCPUs (AMD EPYC)."]}}